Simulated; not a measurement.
{"formula": "CdZnSn2As4", "space_group": "I-4", "property": "spin–orbit splittings at the band edges", "method": {"name": "r²SCAN with spin–orbit coupling", "program": "dft", "known_error": "In our tests on 11 semiconductors with no atom heavier than tellurium, r²SCAN's split-off energies were typically 5% under the measured ones (in Carrier and Wei, arXiv:cond-mat/0403409), while its gaps are usually too narrow, and its spin splittings have had only one test against measurement (Sakano et al., arXiv:1205.3005)."}, "notes": ["The bands, and so the gap, were made self-consistent with spin–orbit coupling, with no atom moved.", "The remaining notes are on the crystal's structure and ground state.", "The ground state's two gaps alone don't show whether spin–orbit coupling has inverted the bands."], "caution": "Some of these results are doubtful; see the notes after them.", "structure": {"cell": {"a": 5.968, "c": 11.878}, "sites": [["Cd", "2a", 0, 0, 0], ["Zn", "2c", 0, 0.5, 0.25], ["Sn", "2b", 0, 0, 0.5], ["Sn", "2d", 0, 0.5, 0.75], ["As", "8g", 0.2377, 0.2601, 0.3698]], "relaxed_in": "r²SCAN+rVV10", "starting_structure": "a calculated one from the Open Quantum Materials Database"}, "values": {"r²SCAN_gap_without_the_coupling_eV": 0.17, "r²SCAN_gap_with_the_coupling_eV": 0.07, "valence_top_at": "Γ", "conduction_bottom_at": "Γ", "valence_spin_splitting_meV": 1, "conduction_spin_splitting_meV": 1, "conduction_spin_splitting_coefficient_α_eV_Å": 0.38}, "ground_state": {"method": "r²SCAN+rVV10", "program": "dft", "energy_above_hull_meV_per_atom": 6, "magnetic_order": "none"}, "notes_on_the_results": {"notes": ["In so narrow a gap the coupling may have inverted the bands, which this calculation doesn't check.", "r²SCAN's gap with the coupling, 0.07 eV, is well under HSE06's with spin–orbit coupling, 0.39, which can make the spin splittings many times too large.", "Without the coupling, the valence edge at Γ has three levels within 2.1 meV. With it, the second pair of levels there lies 1.7 meV lower than the first, and the third 312 meV lower. The closest fit to one threefold level has a split-off energy of 311 meV. That doesn't count as a value, since the coupling may have carried them past the other edge.", "Without the coupling, the conduction edge isn't a threefold level that lies clear of the other bands, so it gets no split-off energy.", "Spins at the valence edge: the band's two branches lie within 1 meV of each other. At Γ the level is fourfold, or nearly, so no one Rashba coefficient describes it. In the directions that were tried, a step of 0.004 Å⁻¹ parts the two levels nearest the gap as an α of up to 0.13 eV Å would, which doesn't count.", "Spins at the conduction edge: the band's two branches lie within 1 meV of each other. Near Γ they part by 2αk, with a linear coefficient α of 0.38 eV Å across [0 0 1] and next to nothing along it. The spins turn the opposite way to k as k goes round the point, in Dresselhaus's pattern. Their component along any one axis makes up at most 50% of their squared length, with each direction of k weighted by its splitting squared.", "The remaining notes are on the crystal's structure and ground state.", "In r²SCAN+rVV10, a gap as narrow as this crystal's is often half the real one, or less."]}, "run_times": {"this_property": ["r²SCAN single point, 2 runs (8 atoms): 5 s (4×4×4 k-mesh) and 21 s (200 k-points) on 4 vCPUs.", "r²SCAN single point with band energies, 3 runs (8 atoms, 128 k-points): from 17 s (bands at 3 k-points) to 44 s (bands at 97 k-points) on 4 vCPUs (Intel Xeon), summing to 88 s.", "r²SCAN+SOC single point with band energies (8 atoms, 75 k-points, with a search for the band edges): 2.2 min on 16 vCPUs (AMD EPYC).", "Together these used 43 vCPU-minutes."]}}